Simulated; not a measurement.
{"formula": "La6MgFe2", "space_group": "Immm", "property": "electric field gradients and quadrupole couplings", "method": {"name": "r²SCAN", "program": "dft", "known_error": "In our tests on 74 crystals, none a known magnet or with a U, 83 quadrupole couplings lay typically 10% from the measured ones, but small ones can be far off, and in four salts with nearly degenerate d orbitals Fe's Mössbauer splittings were mostly 1.6 to 3 times too large."}, "notes": ["The gradients are for atoms at rest. Vzz is the tensor's principal value of largest size. A coupling is the size of eQVzz/h, for the isotope's tabulated quadrupole moment Q (Stone, IAEA, INDC(NDS)-0833, 2021). A site's number counts its element's sites in the structure's order.", "The gradients are those of the magnetic state, whose order, uneven filling of the orbitals or slight distortion can give a site a gradient or an asymmetry that the structure's symmetry forbids. Where it makes a site's atoms differ, the largest is given. An NQR line leaves out the hyperfine field of that order, which would split it.", "The remaining notes are on the crystal's structure and ground state.", "r²SCAN puts the magnetic metals Cr, Fe and Co too low in energy beside many of their compounds, so one that has been made can seem unstable, most of all where that element is among its competing phases.", "r²SCAN can give a metal moments that are too large, or that the real one lacks, and can choose the wrong order."], "caution": "Some of these results are doubtful; see the notes after them.", "values": {"sites": {"La1": {"Vzz_1e21_V_per_m2": 5.87, "asymmetry": 0.97, "isotope": "139La", "quadrupole_coupling_size_MHz": 29.2, "highest_NQR_line_MHz": 5.63}, "La2": {"Vzz_1e21_V_per_m2": 6.83, "asymmetry": 0.64, "Vzz_axis": "along b", "isotope": "139La", "quadrupole_coupling_size_MHz": 34.0, "highest_NQR_line_MHz": 6.97}, "La3": {"Vzz_1e21_V_per_m2": -9.69, "asymmetry": 0.52, "Vzz_axis": "at 24° to its shortest bond (to Fe)", "isotope": "139La", "quadrupole_coupling_size_MHz": 48.3, "highest_NQR_line_MHz": 10.1}, "Mg1": {"Vzz_1e21_V_per_m2": -1.09, "asymmetry": 0.42, "isotope": "25Mg", "quadrupole_coupling_size_MHz": 5.23, "highest_NQR_line_MHz": 1.52}, "Mg2": {"Vzz_1e21_V_per_m2": -0.22, "asymmetry": 0.74, "isotope": "25Mg", "quadrupole_coupling_size_MHz": 1.06, "highest_NQR_line_MHz": 0.292}, "Fe1": {"Vzz_1e21_V_per_m2": -3.13, "asymmetry": 0.48}, "Fe2": {"Vzz_1e21_V_per_m2": -2.17, "asymmetry": 0.04}}}, "structure": {"cell": {"a": 10.21, "b": 10.104, "c": 10.748}, "sites": [["La", "8l", 0, 0.213, 0.2296], ["La", "8m", 0.3025, 0, 0.3119], ["La", "8n", 0.2856, 0.1843, 0], ["Mg", "2a", 0, 0, 0], ["Mg", "2c", 0.5, 0.5, 0], ["Fe", "4g", 0, 0.3803, 0], ["Fe", "4j", 0.5, 0, 0.1076]], "relaxed_in": "r²SCAN", "starting_structure": "a calculated one from the Alexandria database"}, "ground_state": {"method": "r²SCAN", "program": "dft", "energy_above_hull_meV_per_atom": 103, "magnetic_order": "ferrimagnetic"}, "notes_on_the_results": {"notes": ["At Mg1, Mg2, Fe1 and Fe2, a coarser mesh of k-points may change the gradient by up to a quarter, or by 0.04 × 10²¹ V/m² where it is small.", "Where the asymmetry is near 1, Vzz's sign and axis say little."]}, "run_times": {"this_property": ["r²SCAN single point with electric field gradients, 2 runs (18 atoms, spin-polarised): 2.2 min (192 k-points) and 2.6 min (7×7×7 k-mesh) on 16 vCPUs (Intel Xeon)."]}}